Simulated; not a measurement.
{"formula": "ZrFeRhIn", "space_group": "F-43m", "property": "relaxed structure and formation energy", "method": {"name": "r²SCAN", "program": "dft", "known_error": "On magnetic metals in our tests, it missed measured formation enthalpies by 0.08 eV per atom and volumes by 2% on average. Its competing phases and elements may have used any of our builds. Put on one zero, their energies agreed within 0.13 meV per atom in nine of ten, but about one magnetic run in fifty ended in another state."}, "notes": ["A learned potential took the relaxation's first steps, and DFT finished it. No distortion of lower symmetry was looked for, except any that an order of spins or orbitals brings, so the crystal may be unstable against one.", "The hull is built from a list of measured and predicted phases of these elements, in the same method. Most of those were relaxed by a learned potential and then loosely by DFT, which in a few left the potential's cell as it was.", "In our tests the cohesive energies of 22 transition metals missed by 0.4 eV per atom on average, and a compound carries its elements' errors in proportion.", "The states at the Fermi level are averaged over about 0.1 eV.", "Our list of phases has no other structure of this formula, so none was compared.", "r²SCAN puts the magnetic metals Cr, Fe and Co too low in energy beside many of their compounds, so one that has been made can seem unstable, most of all where that element is among its competing phases. In our tests, the formation energies of CoSb, Co₂P, Zr₂Co, HfCo₂, FeGe, FeSi and Cr₃Si lay about 0.1 to 0.2 eV per atom above measured ones, but those of Pt's alloys with Cr or Fe (CrPt₃, FePt, FePt₃ and Fe₃Pt) lay about as far below.", "r²SCAN can give a metal moments that are too large, or that the real one lacks, and can choose the wrong order."], "caution": "Some of these results are doubtful; see the notes after them.", "values": {"formation_energy_eV_per_atom": -0.433, "energy_above_hull_meV_per_atom": 128, "cohesive_energy_eV_per_atom": 4.98, "band_gap_eV": 0.0, "states_at_fermi_level_per_eV_per_atom": 0.35, "unenhanced_sommerfeld_coefficient_mJ_per_K2_per_mol_of_atoms": 0.83, "density_g_per_cm3": 9.03, "volume_Å3_per_atom": 16.77, "magnetic_order": "antiferromagnetic", "kind_of_order_is_decided_in_this_method": true, "net_moment_μB_per_formula_unit": 0.0, "dimensions_of_bonding": 3, "is_polar": null, "nearest_neighbours_Å": {"Fe–In": 2.79, "Zr–Fe": 2.79, "Zr–Rh": 2.79}, "neighbours": {"Zr": "4 Fe at 2.79 Å, 4 Rh at 2.79 Å and 6 In at 3.23 Å", "Fe": "4 Zr at 2.79 Å, 4 In at 2.79 Å and 6 Rh at 3.23 Å", "Rh": "4 Zr at 2.79 Å, 4 In at 2.79 Å and 6 Fe at 3.23 Å", "In": "4 Fe at 2.79 Å, 4 Rh at 2.79 Å and 6 Zr at 3.23 Å"}, "lowest_mixture_of_other_formulas": [{"formula": "Zr3Rh2In3", "space_group": "P-62m", "share_of_atoms": 0.5, "formation_energy_eV_per_atom": -0.697, "structure_is_by_analogy": true}, {"formula": "Rh2ZrIn", "space_group": "I4/mmm", "share_of_atoms": 0.25, "formation_energy_eV_per_atom": -0.85, "structure_is_from": "OQMD"}, {"formula": "Fe", "share_of_atoms": 0.25}], "energy_above_that_mixture_meV_per_atom": 128}, "structure": {"cell": {"a": 6.45}, "sites": [["Zr", "4a", 0, 0, 0], ["Fe", "4c", 0.25, 0.25, 0.25], ["Rh", "4d", 0.75, 0.75, 0.75], ["In", "4b", 0.5, 0.5, 0.5]], "relaxed_in": "r²SCAN", "before_relaxation": {"source": "a calculated one from the Open Quantum Materials Database", "space_group": "F-43m", "cell": {"a": 6.395}, "sites": [["Zr", "4a", 0, 0, 0], ["Fe", "4c", 0.25, 0.25, 0.25], ["Rh", "4d", 0.75, 0.75, 0.75], ["In", "4b", 0.5, 0.5, 0.5]]}}, "notes_on_the_results": {"notes": ["The formation energy is relative to ω-Zr (lower in r²SCAN than its usual form), ferromagnetic bcc Fe, fcc Rh and tetragonal In.", "In its magnetic order, a distortion strains the crystal by up to 1.1%, which is averaged out in the structure that is given.", "The search for the ground state has two passes, and its times and messages cover both. That descent is used where it ends clearly lower. The competing phases had no such descent, so a magnetic one may have a lower state too, which would raise the crystal against it.", "The filling of the orbitals can lower the symmetry, and so split sites and k-points that would be equivalent. The space group, polarity and names of k-points here are those of the structure with any slight distortion averaged out. To within 0.01 Å, the relaxed atoms themselves have the space group Imm2."]}, "run_times": {"relaxation_and_ground_state": ["The learned potential PET-OMat, first guess at the structure, which DFT may not use (4 atoms): 8 s on 4 vCPUs (AMD EPYC).", "r²SCAN single point, 8 runs (spin-polarised): from 9 s (4 atoms, 5×5×5 k-mesh) to 81 s (8 atoms, 640 k-points) on 4 vCPUs (Intel Xeon), summing to 5.1 min.", "r²SCAN relaxation (4 atoms, 8×8×8 k-mesh, spin-polarised, 5 steps): 13 s on 4 vCPUs (Intel Xeon).", "r²SCAN relaxation (4 atoms, 15×15×15 k-mesh, spin-polarised, 5 steps): 24 s on 16 vCPUs (Intel Xeon).", "r²SCAN single point, 6 runs (light settings): from 5 s (4 atoms, 8×8×8 k-mesh) to 43 s (16 atoms, 128 k-points, spin-polarised) on 4 vCPUs (Intel Xeon), summing to 2.0 min.", "r²SCAN relaxation (8 atoms, 256 k-points, spin-polarised, 4 steps): 42 s on 16 vCPUs (Intel Xeon).", "r²SCAN search for the lowest filling of the orbitals, 6 runs (spin-polarised): from 6 s (4 atoms, 8×8×8 k-mesh, light settings) to 97 s (8 atoms, 216 k-points, light settings) on 4 vCPUs (Intel Xeon), summing to 4.0 min.", "r²SCAN relaxation, 7 runs (8 atoms, spin-polarised): from 64 s (280 k-points, 5 steps) to 2.8 min (640 k-points, 5 steps) on 4 vCPUs (Intel Xeon), summing to 14 min.", "r²SCAN single point (8 atoms, 256 k-points, spin-polarised, light settings): 73 s on 4 vCPUs (Intel Xeon).", "r²SCAN single point with band energies (8 atoms, 640 k-points, bands at 294 k-points, spin-polarised): 2.8 min on 4 vCPUs (Intel Xeon).", "Together these used 2.3 vCPU-hours."]}}